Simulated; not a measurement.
{"material": "amorphous Si₀.₆Dy₀.₄O₁.₅₄N₀.₁₇ on GaN", "family": "amorphous insulators on GaN and silicon carbide", "design": {"channel": "GaN", "host": "Si", "guest": "Dy", "share": 0.4, "nitrogen": 0.1}, "what": "one periodic stack of amorphous Si₀.₆Dy₀.₄O₁.₅₄N₀.₁₇ and GaN(0001), with two interfaces", "formula": "Dy17Ga120H18N129O73Si26", "method": "Quenched from the melt with the learned potential PET-MAD, and partly relaxed in r²SCAN (our DFT code) with the channel's inner planes held. The barriers use this stack's line-up, HSE06 edges for the channel, and dielectric-dependent PBE0 edges for the vibrating glass. The channel is two mirrored halves, whose backs are capped with hydrogen and face each other across a gap.", "check_against_measurements": {"summary": "Barriers for holes were compared with 18 photoemission values from three groups, mostly of simple oxides on GaN. A change of insulator within one group's values was 0.63 eV off, against 1.03 eV for predicting no change, but among the metal oxides alone it was hardly better than predicting no change. Barriers for electrons failed the same check (1.6 eV off, no better than no change), and oxynitrides, the interface's own dipole and the other properties are unchecked.", "properties": {"barrier for holes": {"bar": "missed, with an error in a change of 0.63 eV, where 0.5 was allowed and predicting no change gives 1.03", "least_change_taken_as_resolved": "0.65 eV"}}, "failed": {"barrier for electrons": "an error in a change of 1.63 eV, against a bar of 0.50 and 1.60 for predicting no change"}}, "known_limit": "Against 12 measured cases on GaN and SiC, ten of this method's conduction edges were within about 0.8 eV, as often high as low. MgO's was about 3 eV too low, and that of an oxide of Al and Ti 1.5 eV too high. So a change in the barrier for electrons between insulators was no better than predicting none. Where our DFT code holds a lanthanide's 4f shell in the core, it uses pslibrary's PAW files with an added f projector. That projector was set by agreement with VASP, so a repeat in VASP isn't wholly independent.", "caveats": ["The learned potential treated Dy as Y. DFT has Dy with its 4f shell in the core, so the edges leave out any 4f levels.", "By our own rule, a cell is partly crystallised if its cations' strongest Bragg peak is over half a perfect crystal's. Glassy ones have 0.15 to 0.4 of it, and some lie between.", "The hybrid's gaps of these glasses can miss those of real films by about 2 eV either way. Silica's is 9.9 eV against a measured 8.9 (Afanas'ev and Stesmans, 2000), and MgO's barriers on GaN are 2.3 eV for holes and 0.1 for electrons, against a measured 1.2 and 2.8 (Supardan and colleagues, 2019)."], "against_photoemission": "This very pair wasn't compared. In the check's SiO₂ on GaN, the barrier for holes is within 0.1 eV of the median of 2 series of measurements (whose values span 1.2 eV). Nitrogen moves the valence edge, and this design may miss by another amount.", "quench_ps": 13.8, "partly_crystallised": false, "strongest_bragg_peak_of_the_cations": 0.204, "barriers_ev": {"electrons": 2.457, "holes": 1.109}, "r2scan_gap_at_one_k_point_ev": 1.687, "largest_force_left_ev_angstrom": 0.068, "structure_from_learned_potential": {"lattice_angstrom": [[9.567, 5.524, 0.0], [-9.567, 5.524, 0.0], [0.0, 0.0, 47.749]], "sites_fractional": [["Ga", 0.9992, 0.4986, 0.5886], ["Ga", 0.162, 0.8257, 0.5881], ["Ga", 0.0116, 0.0017, 0.5898], ["Ga", 0.1685, 0.3378, 0.5894], ["Ga", 0.3345, 0.6668, 0.5872], ["Ga", 0.3365, 0.17, 0.5863], ["Ga", 0.4988, 0.5026, 0.584], ["Ga", 0.6678, 0.8345, 0.5868], ["Ga", 0.5018, 0.0039, 0.5886], ["Ga", 0.6695, 0.3396, 0.5852], ["Ga", 0.8301, 0.6675, 0.5906], ["Ga", 0.8331, 0.1654, 0.5854], ["N", 0.1659, 0.6625, 0.5739], ["N", 0.3313, 0.9977, 0.5752], ["N", 0.1681, 0.1703, 0.5752], ["N", 0.3311, 0.4997, 0.5733], ["N", 0.5018, 0.8367, 0.5741], ["N", 0.4996, 0.3346, 0.5726], ["N", 0.6687, 0.6702, 0.5736], ["N", 0.8414, 0.9998, 0.575], ["N", 0.6673, 0.17, 0.5737], ["N", 0.8372, 0.5064, 0.5741], ["N", 0.9977, 0.8318, 0.5755], ["N", 0.0004, 0.3328, 0.5746], ["Ga", 0.1663, 0.6658, 0.5334], ["Ga", 0.333, 0.999, 0.5337], ["Ga", 0.1661, 0.1672, 0.5337], ["Ga", 0.3322, 0.4998, 0.5328], ["Ga", 0.5001, 0.8337, 0.5333], ["Ga", 0.4997, 0.3331, 0.5322], ["Ga", 0.6682, 0.6678, 0.533], ["Ga", 0.8351, 0.9995, 0.5335], ["Ga", 0.6662, 0.1667, 0.5329], ["Ga", 0.8348, 0.502, 0.5334], ["Ga", 0.9992, 0.8328, 0.5341], ["Ga", 0.0007, 0.3341, 0.5335], ["N", 0.0, 0.5, 0.5198], ["N", 0.1667, 0.8333, 0.5198], ["N", 0.0, 0.0, 0.5198], ["N", 0.1667, 0.3333, 0.5198], ["N", 0.3333, 0.6667, 0.5198], ["N", 0.3333, 0.1667, 0.5198], ["N", 0.5, 0.5, 0.5198], ["N", 0.6667, 0.8333, 0.5198], ["N", 0.5, 0.0, 0.5198], ["N", 0.6667, 0.3333, 0.5198], ["N", 0.8333, 0.6667, 0.5198], ["N", 0.8333, 0.1667, 0.5198], ["Ga", 0.0, 0.5, 0.4788], ["Ga", 0.1667, 0.8333, 0.4788], ["Ga", 0.0, 0.0, 0.4788], ["Ga", 0.1667, 0.3333, 0.4788], ["Ga", 0.3333, 0.6667, 0.4788], ["Ga", 0.3333, 0.1667, 0.4788], ["Ga", 0.5, 0.5, 0.4788], ["Ga", 0.6667, 0.8333, 0.4788], ["Ga", 0.5, 0.0, 0.4788], ["Ga", 0.6667, 0.3333, 0.4788], ["Ga", 0.8333, 0.6667, 0.4788], ["Ga", 0.8333, 0.1667, 0.4788], ["N", 0.1667, 0.6667, 0.4654], ["N", 0.3333, 1.0, 0.4654], ["N", 0.1667, 0.1667, 0.4654], ["N", 0.3333, 0.5, 0.4654], ["N", 0.5, 0.8333, 0.4654], ["N", 0.5, 0.3333, 0.4654], ["N", 0.6667, 0.6667, 0.4654], ["N", 0.8333, 1.0, 0.4654], ["N", 0.6667, 0.1667, 0.4654], ["N", 0.8333, 0.5, 0.4654], ["N", 0.0, 0.8333, 0.4654], ["N", 1.0, 0.3333, 0.4654], ["Ga", 0.1667, 0.6667, 0.4244], ["Ga", 0.3333, 1.0, 0.4244], ["Ga", 0.1667, 0.1667, 0.4244], ["Ga", 0.3333, 0.5, 0.4244], ["Ga", 0.5, 0.8333, 0.4244], ["Ga", 0.5, 0.3333, 0.4244], ["Ga", 0.6667, 0.6667, 0.4244], ["Ga", 0.8333, 1.0, 0.4244], ["Ga", 0.6667, 0.1667, 0.4244], ["Ga", 0.8333, 0.5, 0.4244], ["Ga", 0.0, 0.8333, 0.4244], ["Ga", 1.0, 0.3333, 0.4244], ["N", 0.0, 0.5, 0.411], ["N", 0.1667, 0.8333, 0.411], ["N", 0.0, 0.0, 0.411], ["N", 0.1667, 0.3333, 0.411], ["N", 0.3333, 0.6667, 0.411], ["N", 0.3333, 0.1667, 0.411], ["N", 0.5, 0.5, 0.411], ["N", 0.6667, 0.8333, 0.411], ["N", 0.5, 0.0, 0.411], ["N", 0.6667, 0.3333, 0.411], ["N", 0.8333, 0.6667, 0.411], ["N", 0.8333, 0.1667, 0.411], ["Ga", 0.0, 0.5, 0.37], ["Ga", 0.1667, 0.8333, 0.37], ["Ga", 0.0, 0.0, 0.37], ["Ga", 0.1667, 0.3333, 0.37], ["Ga", 0.3333, 0.6667, 0.37], ["Ga", 0.3333, 0.1667, 0.37], ["Ga", 0.5, 0.5, 0.37], ["Ga", 0.6667, 0.8333, 0.37], ["Ga", 0.5, 0.0, 0.37], ["Ga", 0.6667, 0.3333, 0.37], ["Ga", 0.8333, 0.6667, 0.37], ["Ga", 0.8333, 0.1667, 0.37], ["N", 0.1667, 0.6667, 0.3566], ["N", 0.3333, 1.0, 0.3566], ["N", 0.1667, 0.1667, 0.3566], ["N", 0.3333, 0.5, 0.3566], ["N", 0.5, 0.8333, 0.3566], ["N", 0.5, 0.3333, 0.3566], ["N", 0.6667, 0.6667, 0.3566], ["N", 0.8333, 1.0, 0.3566], ["N", 0.6667, 0.1667, 0.3566], ["N", 0.8333, 0.5, 0.3566], ["N", 0.0, 0.8333, 0.3566], ["N", 1.0, 0.3333, 0.3566], ["H", 0.3333, 1.0, 0.3353], ["H", 0.1667, 0.1667, 0.3353], ["H", 0.3333, 0.5, 0.3353], ["H", 0.5, 0.8333, 0.3353], ["H", 0.6667, 0.6667, 0.3353], ["H", 0.6667, 0.1667, 0.3353], ["H", 0.8333, 0.5, 0.3353], ["H", 0.0, 0.8333, 0.3353], ["H", 1.0, 0.3333, 0.3353], ["Ga", 0.9964, 0.498, 0.0029], ["Ga", 0.1648, 0.8287, 0.0008], ["Ga", 0.0005, 0.9987, 0.9996], ["Ga", 0.1671, 0.338, 0.9966], ["Ga", 0.3324, 0.6664, 0.0003], ["Ga", 0.3315, 0.1653, 0.0028], ["Ga", 0.4986, 0.5012, 0.9972], ["Ga", 0.6641, 0.8322, 0.0034], ["Ga", 0.4986, 0.9983, 0.0019], ["Ga", 0.6639, 0.3304, 0.9955], ["Ga", 0.8309, 0.6708, 0.9989], ["Ga", 0.8328, 0.1632, 0.0001], ["N", 0.1668, 0.6667, 0.0146], ["N", 0.3313, 0.9984, 0.0145], ["N", 0.1658, 0.1701, 0.0124], ["N", 0.3344, 0.5009, 0.0132], ["N", 0.4959, 0.8329, 0.0144], ["N", 0.5006, 0.333, 0.0116], ["N", 0.664, 0.6637, 0.0145], ["N", 0.8353, 0.9978, 0.0138], ["N", 0.6663, 0.1684, 0.0126], ["N", 0.8253, 0.4981, 0.0113], ["N", 0.9991, 0.8318, 0.0135], ["N", 0.9979, 0.3293, 0.0137], ["Ga", 0.1675, 0.6672, 0.0549], ["Ga", 0.3328, 0.9994, 0.055], ["Ga", 0.1661, 0.168, 0.0539], ["Ga", 0.3338, 0.4998, 0.0537], ["Ga", 0.4987, 0.8327, 0.055], ["Ga", 0.5015, 0.3348, 0.0534], ["Ga", 0.666, 0.6652, 0.0545], ["Ga", 0.8343, 0.0001, 0.0546], ["Ga", 0.6673, 0.1681, 0.0538], ["Ga", 0.831, 0.4996, 0.0535], ["Ga", 0.9994, 0.8328, 0.0542], ["Ga", 0.0005, 0.3322, 0.0542], ["N", 0.0, 0.5, 0.0678], ["N", 0.1667, 0.8333, 0.0678], ["N", 0.0, 0.0, 0.0678], ["N", 0.1667, 0.3333, 0.0678], ["N", 0.3333, 0.6667, 0.0678], ["N", 0.3333, 0.1667, 0.0678], ["N", 0.5, 0.5, 0.0678], ["N", 0.6667, 0.8333, 0.0678], ["N", 0.5, 0.0, 0.0678], ["N", 0.6667, 0.3333, 0.0678], ["N", 0.8333, 0.6667, 0.0678], ["N", 0.8333, 0.1667, 0.0678], ["Ga", 0.0, 0.5, 0.1088], ["Ga", 0.1667, 0.8333, 0.1088], ["Ga", 0.0, 0.0, 0.1088], ["Ga", 0.1667, 0.3333, 0.1088], ["Ga", 0.3333, 0.6667, 0.1088], ["Ga", 0.3333, 0.1667, 0.1088], ["Ga", 0.5, 0.5, 0.1088], ["Ga", 0.6667, 0.8333, 0.1088], ["Ga", 0.5, 0.0, 0.1088], ["Ga", 0.6667, 0.3333, 0.1088], ["Ga", 0.8333, 0.6667, 0.1088], ["Ga", 0.8333, 0.1667, 0.1088], ["N", 0.1667, 0.6667, 0.1222], ["N", 0.3333, 1.0, 0.1222], ["N", 0.1667, 0.1667, 0.1222], ["N", 0.3333, 0.5, 0.1222], ["N", 0.5, 0.8333, 0.1222], ["N", 0.5, 0.3333, 0.1222], ["N", 0.6667, 0.6667, 0.1222], ["N", 0.8333, 1.0, 0.1222], ["N", 0.6667, 0.1667, 0.1222], ["N", 0.8333, 0.5, 0.1222], ["N", 0.0, 0.8333, 0.1222], ["N", 1.0, 0.3333, 0.1222], ["Ga", 0.1667, 0.6667, 0.1632], ["Ga", 0.3333, 1.0, 0.1632], ["Ga", 0.1667, 0.1667, 0.1632], ["Ga", 0.3333, 0.5, 0.1632], ["Ga", 0.5, 0.8333, 0.1632], ["Ga", 0.5, 0.3333, 0.1632], ["Ga", 0.6667, 0.6667, 0.1632], ["Ga", 0.8333, 1.0, 0.1632], ["Ga", 0.6667, 0.1667, 0.1632], ["Ga", 0.8333, 0.5, 0.1632], ["Ga", 0.0, 0.8333, 0.1632], ["Ga", 1.0, 0.3333, 0.1632], ["N", 0.0, 0.5, 0.1766], ["N", 0.1667, 0.8333, 0.1766], ["N", 0.0, 0.0, 0.1766], ["N", 0.1667, 0.3333, 0.1766], ["N", 0.3333, 0.6667, 0.1766], ["N", 0.3333, 0.1667, 0.1766], ["N", 0.5, 0.5, 0.1766], ["N", 0.6667, 0.8333, 0.1766], ["N", 0.5, 0.0, 0.1766], ["N", 0.6667, 0.3333, 0.1766], ["N", 0.8333, 0.6667, 0.1766], ["N", 0.8333, 0.1667, 0.1766], ["Ga", 0.0, 0.5, 0.2176], ["Ga", 0.1667, 0.8333, 0.2176], ["Ga", 0.0, 0.0, 0.2176], ["Ga", 0.1667, 0.3333, 0.2176], ["Ga", 0.3333, 0.6667, 0.2176], ["Ga", 0.3333, 0.1667, 0.2176], ["Ga", 0.5, 0.5, 0.2176], ["Ga", 0.6667, 0.8333, 0.2176], ["Ga", 0.5, 0.0, 0.2176], ["Ga", 0.6667, 0.3333, 0.2176], ["Ga", 0.8333, 0.6667, 0.2176], ["Ga", 0.8333, 0.1667, 0.2176], ["N", 0.1667, 0.6667, 0.231], ["N", 0.3333, 1.0, 0.231], ["N", 0.1667, 0.1667, 0.231], ["N", 0.3333, 0.5, 0.231], ["N", 0.5, 0.8333, 0.231], ["N", 0.5, 0.3333, 0.231], ["N", 0.6667, 0.6667, 0.231], ["N", 0.8333, 1.0, 0.231], ["N", 0.6667, 0.1667, 0.231], ["N", 0.8333, 0.5, 0.231], ["N", 0.0, 0.8333, 0.231], ["N", 1.0, 0.3333, 0.231], ["H", 0.3333, 1.0, 0.2523], ["H", 0.1667, 0.1667, 0.2523], ["H", 0.3333, 0.5, 0.2523], ["H", 0.5, 0.8333, 0.2523], ["H", 0.6667, 0.6667, 0.2523], ["H", 0.6667, 0.1667, 0.2523], ["H", 0.8333, 0.5, 0.2523], ["H", 0.0, 0.8333, 0.2523], ["H", 1.0, 0.3333, 0.2523], ["O", 0.9725, 0.4706, 0.6271], ["O", 0.9404, 0.9504, 0.753], ["O", 0.4599, 0.4435, 0.7681], ["O", 0.824, 0.2397, 0.7792], ["O", 0.9212, 0.0852, 0.9151], ["Dy", 0.3489, 0.5144, 0.6532], ["O", 0.271, 0.4942, 0.7845], ["O", 0.341, 0.1777, 0.6253], ["O", 0.1977, 0.6245, 0.8658], ["O", 0.3349, 0.0771, 0.8673], ["O", 0.9448, 0.1047, 0.6724], ["Dy", 0.0475, 0.4313, 0.7907], ["N", 0.5268, 0.0162, 0.6285], ["O", 0.5184, 0.8927, 0.8016], ["Dy", 0.2778, 0.339, 0.812], ["O", 0.6778, 0.7729, 0.8213], ["Si", 0.214, 0.0808, 0.6469], ["Dy", 0.0826, 0.0003, 0.7897], ["Si", 0.4776, 0.1261, 0.9484], ["O", 0.1608, 0.9873, 0.9155], ["Dy", 0.9757, 0.3041, 0.6526], ["O", 0.3679, 0.6942, 0.6811], ["O", 0.3249, 0.256, 0.9045], ["O", 0.3063, 0.6657, 0.9601], ["N", 0.1344, 0.4518, 0.6888], ["O", 0.6446, 0.2757, 0.8948], ["O", 0.7546, 0.2476, 0.6726], ["O", 0.7654, 0.145, 0.7221], ["Dy", 0.8979, 0.8867, 0.912], ["Si", 0.9802, 0.8603, 0.7311], ["O", 0.6297, 0.3227, 0.7617], ["O", 0.6768, 0.9823, 0.6715], ["Si", 0.3084, 0.109, 0.8993], ["Si", 0.3589, 0.6983, 0.8751], ["O", 0.5294, 0.1485, 0.8315], ["O", 0.2074, 0.1852, 0.6712], ["Si", 0.7236, 0.3416, 0.9232], ["O", 0.2828, 0.1129, 0.812], ["O", 0.3442, 0.6665, 0.6255], ["Dy", 0.9186, 0.1352, 0.7539], ["O", 0.8131, 0.1389, 0.6245], ["O", 0.1694, 0.3565, 0.628], ["N", 0.0168, 0.9379, 0.6987], ["Si", 0.8167, 0.1224, 0.9302], ["Si", 0.9658, 0.4424, 0.907], ["O", 0.0195, 0.514, 0.9656], ["O", 0.0959, 0.2105, 0.7178], ["O", 0.0433, 0.0046, 0.9611], ["O", 0.7169, 0.6903, 0.6853], ["Si", 0.4251, 0.8194, 0.771], ["Si", 0.5166, 0.3619, 0.7472], ["Si", 0.6683, 0.0046, 0.637], ["Dy", 0.3519, 0.4338, 0.9265], ["Dy", 0.5713, 0.0742, 0.876], ["O", 0.9349, 0.9822, 0.8198], ["Si", 0.1358, 0.7155, 0.7542], ["O", 0.6622, 0.0321, 0.9155], ["O", 0.4394, 0.7139, 0.8452], ["O", 0.3063, 0.4664, 0.7302], ["Dy", 0.4981, 0.8198, 0.9307], ["O", 0.8113, 0.1167, 0.9634], ["N", 0.1233, 0.8616, 0.7474], ["Dy", 0.8343, 0.3945, 0.7355], ["O", 0.6291, 0.8035, 0.9657], ["O", 0.4827, 0.9949, 0.9624], ["Dy", 0.5298, 0.2084, 0.6565], ["N", 0.479, 0.7179, 0.7577], ["O", 0.8551, 0.2895, 0.9233], ["O", 0.6522, 0.3701, 0.6228], ["Dy", 0.3347, 0.0124, 0.7218], ["Si", 0.0667, 0.1047, 0.6911], ["Si", 0.3884, 0.5465, 0.7597], ["O", 0.5094, 0.5175, 0.6229], ["O", 0.1224, 0.5201, 0.9187], ["Si", 0.8067, 0.8994, 0.8404], ["O", 0.5218, 0.072, 0.695], ["Si", 0.7455, 0.5976, 0.7071], ["O", 0.1688, 0.85, 0.9622], ["O", 0.8458, 0.7029, 0.7319], ["O", 0.2124, 0.6805, 0.7277], ["Si", 0.3967, 0.1743, 0.8376], ["O", 0.6746, 0.7431, 0.9196], ["N", 0.7954, 0.6547, 0.631], ["O", 0.097, 0.202, 0.7835], ["O", 0.1471, 0.7102, 0.6791], ["O", 0.8388, 0.5272, 0.6961], ["N", 0.1821, 0.3823, 0.9584], ["Si", 0.6845, 0.1087, 0.6925], ["O", 0.5633, 0.4217, 0.666], ["Si", 0.6593, 0.6814, 0.9513], ["O", 0.3908, 0.2137, 0.7359], ["Si", 0.1554, 0.5177, 0.9526], ["O", 0.9929, 0.5704, 0.7615], ["Dy", 0.9641, 0.6238, 0.6528], ["O", 0.4203, 0.8552, 0.8877], ["O", 0.6807, 0.8687, 0.6262], ["Si", 0.5685, 0.8276, 0.8271], ["O", 0.1358, 0.3926, 0.8347], ["O", 0.3916, 0.6212, 0.9007], ["O", 0.6876, 0.9651, 0.8461], ["O", 0.4614, 0.9728, 0.7566], ["O", 0.8585, 0.4993, 0.9164], ["Dy", 0.3287, 0.8314, 0.6496], ["Si", 0.1703, 0.9853, 0.9506], ["O", 0.9644, 0.4008, 0.875], ["Si", 0.638, 0.5021, 0.6373], ["O", 0.0605, 0.9969, 0.6304], ["Dy", 0.6028, 0.1424, 0.7878], ["O", 0.2542, 0.7497, 0.7787], ["O", 0.3304, 0.1255, 0.961], ["O", 0.6093, 0.4721, 0.7229], ["O", 0.8521, 0.8643, 0.8692], ["O", 0.001, 0.5206, 0.8253], ["O", 0.142, 0.7858, 0.6256], ["O", 0.4223, 0.078, 0.9163], ["N", 0.6271, 0.2838, 0.9535], ["O", 0.8138, 0.7109, 0.9612], ["Dy", 0.8325, 0.8669, 0.6602], ["O", 0.2936, 0.0148, 0.6655], ["Si", 0.2152, 0.6304, 0.6957], ["Si", 0.0771, 0.4862, 0.8497], ["Si", 0.1469, 0.3799, 0.7195], ["O", 0.4246, 0.3289, 0.8413], ["O", 0.0294, 0.368, 0.7418], ["N", 0.5232, 0.5219, 0.958]]}, "structure_after_r2scan": {"lattice_angstrom": [[9.567, 5.524, 0.0], [-9.567, 5.524, 0.0], [0.0, 0.0, 47.749]], "sites_fractional": [["Ga", 0.9996, 0.4985, 0.5886], ["Ga", 0.1639, 0.8263, 0.5883], ["Ga", 0.0118, 0.0012, 0.5899], ["Ga", 0.1683, 0.3373, 0.5894], ["Ga", 0.3353, 0.6674, 0.5873], ["Ga", 0.337, 0.1703, 0.5864], ["Ga", 0.4995, 0.5024, 0.5845], ["Ga", 0.6686, 0.8346, 0.5869], ["Ga", 0.5032, 0.0045, 0.5886], ["Ga", 0.6699, 0.3393, 0.5854], ["Ga", 0.8304, 0.6675, 0.5908], ["Ga", 0.8341, 0.1655, 0.5854], ["N", 0.1665, 0.6624, 0.5739], ["N", 0.3326, 0.9985, 0.5751], ["N", 0.1684, 0.17, 0.5752], ["N", 0.3321, 0.4998, 0.5736], ["N", 0.5029, 0.8369, 0.5741], ["N", 0.5003, 0.335, 0.5727], ["N", 0.6688, 0.67, 0.5738], ["N", 0.8419, 0.9998, 0.5749], ["N", 0.6687, 0.1706, 0.5736], ["N", 0.8375, 0.5062, 0.5742], ["N", 0.9989, 0.8316, 0.5755], ["N", 0.0008, 0.333, 0.5745], ["Ga", 0.1664, 0.6658, 0.5335], ["Ga", 0.3332, 0.9991, 0.5338], ["Ga", 0.1661, 0.1672, 0.5338], ["Ga", 0.3323, 0.4998, 0.5331], ["Ga", 0.5002, 0.8338, 0.5334], ["Ga", 0.4998, 0.3332, 0.5324], ["Ga", 0.6682, 0.6677, 0.5331], ["Ga", 0.8353, 0.9995, 0.5336], ["Ga", 0.6663, 0.1669, 0.5329], ["Ga", 0.8349, 0.502, 0.5336], ["Ga", 0.9992, 0.8327, 0.5342], ["Ga", 0.0008, 0.3342, 0.5335], ["N", 0.0, 0.5, 0.5198], ["N", 0.1667, 0.8333, 0.5198], ["N", 0.0, 0.0, 0.5198], ["N", 0.1667, 0.3333, 0.5198], ["N", 0.3333, 0.6667, 0.5198], ["N", 0.3333, 0.1667, 0.5198], ["N", 0.5, 0.5, 0.5198], ["N", 0.6667, 0.8333, 0.5198], ["N", 0.5, 0.0, 0.5198], ["N", 0.6667, 0.3333, 0.5198], ["N", 0.8333, 0.6667, 0.5198], ["N", 0.8333, 0.1667, 0.5198], ["Ga", 0.0, 0.5, 0.4788], ["Ga", 0.1667, 0.8333, 0.4788], ["Ga", 0.0, 0.0, 0.4788], ["Ga", 0.1667, 0.3333, 0.4788], ["Ga", 0.3333, 0.6667, 0.4788], ["Ga", 0.3333, 0.1667, 0.4788], ["Ga", 0.5, 0.5, 0.4788], ["Ga", 0.6667, 0.8333, 0.4788], ["Ga", 0.5, 0.0, 0.4788], ["Ga", 0.6667, 0.3333, 0.4788], ["Ga", 0.8333, 0.6667, 0.4788], ["Ga", 0.8333, 0.1667, 0.4788], ["N", 0.1667, 0.6667, 0.4654], ["N", 0.3333, 1.0, 0.4654], ["N", 0.1667, 0.1667, 0.4654], ["N", 0.3333, 0.5, 0.4654], ["N", 0.5, 0.8333, 0.4654], ["N", 0.5, 0.3333, 0.4654], ["N", 0.6667, 0.6667, 0.4654], ["N", 0.8333, 1.0, 0.4654], ["N", 0.6667, 0.1667, 0.4654], ["N", 0.8333, 0.5, 0.4654], ["N", 0.0, 0.8333, 0.4654], ["N", 1.0, 0.3333, 0.4654], ["Ga", 0.1667, 0.6667, 0.4244], ["Ga", 0.3333, 1.0, 0.4244], ["Ga", 0.1667, 0.1667, 0.4244], ["Ga", 0.3333, 0.5, 0.4244], ["Ga", 0.5, 0.8333, 0.4244], ["Ga", 0.5, 0.3333, 0.4244], ["Ga", 0.6667, 0.6667, 0.4244], ["Ga", 0.8333, 1.0, 0.4244], ["Ga", 0.6667, 0.1667, 0.4244], ["Ga", 0.8333, 0.5, 0.4244], ["Ga", 0.0, 0.8333, 0.4244], ["Ga", 1.0, 0.3333, 0.4244], ["N", 0.0, 0.5, 0.411], ["N", 0.1667, 0.8333, 0.411], ["N", 0.0, 0.0, 0.411], ["N", 0.1667, 0.3333, 0.411], ["N", 0.3333, 0.6667, 0.411], ["N", 0.3333, 0.1667, 0.411], ["N", 0.5, 0.5, 0.411], ["N", 0.6667, 0.8333, 0.411], ["N", 0.5, 0.0, 0.411], ["N", 0.6667, 0.3333, 0.411], ["N", 0.8333, 0.6667, 0.411], ["N", 0.8333, 0.1667, 0.411], ["Ga", 0.0, 0.5, 0.37], ["Ga", 0.1667, 0.8333, 0.37], ["Ga", 0.0, 0.0, 0.37], ["Ga", 0.1667, 0.3333, 0.37], ["Ga", 0.3333, 0.6667, 0.37], ["Ga", 0.3333, 0.1667, 0.37], ["Ga", 0.5, 0.5, 0.37], ["Ga", 0.6667, 0.8333, 0.37], ["Ga", 0.5, 0.0, 0.37], ["Ga", 0.6667, 0.3333, 0.37], ["Ga", 0.8333, 0.6667, 0.37], ["Ga", 0.8333, 0.1667, 0.37], ["N", 0.1667, 0.6667, 0.3566], ["N", 0.3333, 1.0, 0.3566], ["N", 0.1667, 0.1667, 0.3566], ["N", 0.3333, 0.5, 0.3566], ["N", 0.5, 0.8333, 0.3566], ["N", 0.5, 0.3333, 0.3566], ["N", 0.6667, 0.6667, 0.3566], ["N", 0.8333, 1.0, 0.3566], ["N", 0.6667, 0.1667, 0.3566], ["N", 0.8333, 0.5, 0.3566], ["N", 0.0, 0.8333, 0.3566], ["N", 1.0, 0.3333, 0.3566], ["H", 0.3333, 1.0, 0.3353], ["H", 0.1667, 0.1667, 0.3353], ["H", 0.3333, 0.5, 0.3353], ["H", 0.5, 0.8333, 0.3353], ["H", 0.6667, 0.6667, 0.3353], ["H", 0.6667, 0.1667, 0.3353], ["H", 0.8333, 0.5, 0.3353], ["H", 0.0, 0.8333, 0.3353], ["H", 1.0, 0.3333, 0.3353], ["Ga", 0.9966, 0.4982, 0.0027], ["Ga", 0.1648, 0.8286, 0.0009], ["Ga", 0.0009, 0.9987, 0.9996], ["Ga", 0.1672, 0.3384, 0.9964], ["Ga", 0.3323, 0.6659, 1.0], ["Ga", 0.3314, 0.1648, 0.0027], ["Ga", 0.4987, 0.501, 0.9972], ["Ga", 0.664, 0.8322, 0.0034], ["Ga", 0.4987, 0.9978, 0.0019], ["Ga", 0.6636, 0.3295, 0.9955], ["Ga", 0.8309, 0.6712, 0.9988], ["Ga", 0.8329, 0.1634, 0.9999], ["N", 0.1671, 0.6666, 0.0146], ["N", 0.3314, 0.9983, 0.0145], ["N", 0.1663, 0.1702, 0.0123], ["N", 0.3346, 0.5012, 0.0131], ["N", 0.4957, 0.8324, 0.0144], ["N", 0.5004, 0.3324, 0.0116], ["N", 0.6644, 0.664, 0.0145], ["N", 0.8356, 0.998, 0.0137], ["N", 0.6665, 0.1679, 0.0127], ["N", 0.8255, 0.4984, 0.0112], ["N", 0.9991, 0.8318, 0.0135], ["N", 0.9978, 0.3294, 0.0136], ["Ga", 0.1676, 0.6672, 0.0549], ["Ga", 0.3328, 0.9993, 0.055], ["Ga", 0.1661, 0.1682, 0.0539], ["Ga", 0.3338, 0.4999, 0.0536], ["Ga", 0.4985, 0.8325, 0.055], ["Ga", 0.5014, 0.3347, 0.0534], ["Ga", 0.6661, 0.6652, 0.0545], ["Ga", 0.8344, 0.0002, 0.0545], ["Ga", 0.6673, 0.1681, 0.0538], ["Ga", 0.8309, 0.4996, 0.0534], ["Ga", 0.9993, 0.8328, 0.0542], ["Ga", 0.0005, 0.3322, 0.0541], ["N", 0.0, 0.5, 0.0678], ["N", 0.1667, 0.8333, 0.0678], ["N", 0.0, 0.0, 0.0678], ["N", 0.1667, 0.3333, 0.0678], ["N", 0.3333, 0.6667, 0.0678], ["N", 0.3333, 0.1667, 0.0678], ["N", 0.5, 0.5, 0.0678], ["N", 0.6667, 0.8333, 0.0678], ["N", 0.5, 0.0, 0.0678], ["N", 0.6667, 0.3333, 0.0678], ["N", 0.8333, 0.6667, 0.0678], ["N", 0.8333, 0.1667, 0.0678], ["Ga", 0.0, 0.5, 0.1088], ["Ga", 0.1667, 0.8333, 0.1088], ["Ga", 0.0, 0.0, 0.1088], ["Ga", 0.1667, 0.3333, 0.1088], ["Ga", 0.3333, 0.6667, 0.1088], ["Ga", 0.3333, 0.1667, 0.1088], ["Ga", 0.5, 0.5, 0.1088], ["Ga", 0.6667, 0.8333, 0.1088], ["Ga", 0.5, 0.0, 0.1088], ["Ga", 0.6667, 0.3333, 0.1088], ["Ga", 0.8333, 0.6667, 0.1088], ["Ga", 0.8333, 0.1667, 0.1088], ["N", 0.1667, 0.6667, 0.1222], ["N", 0.3333, 1.0, 0.1222], ["N", 0.1667, 0.1667, 0.1222], ["N", 0.3333, 0.5, 0.1222], ["N", 0.5, 0.8333, 0.1222], ["N", 0.5, 0.3333, 0.1222], ["N", 0.6667, 0.6667, 0.1222], ["N", 0.8333, 1.0, 0.1222], ["N", 0.6667, 0.1667, 0.1222], ["N", 0.8333, 0.5, 0.1222], ["N", 0.0, 0.8333, 0.1222], ["N", 1.0, 0.3333, 0.1222], ["Ga", 0.1667, 0.6667, 0.1632], ["Ga", 0.3333, 1.0, 0.1632], ["Ga", 0.1667, 0.1667, 0.1632], ["Ga", 0.3333, 0.5, 0.1632], ["Ga", 0.5, 0.8333, 0.1632], ["Ga", 0.5, 0.3333, 0.1632], ["Ga", 0.6667, 0.6667, 0.1632], ["Ga", 0.8333, 1.0, 0.1632], ["Ga", 0.6667, 0.1667, 0.1632], ["Ga", 0.8333, 0.5, 0.1632], ["Ga", 0.0, 0.8333, 0.1632], ["Ga", 1.0, 0.3333, 0.1632], ["N", 0.0, 0.5, 0.1766], ["N", 0.1667, 0.8333, 0.1766], ["N", 0.0, 0.0, 0.1766], ["N", 0.1667, 0.3333, 0.1766], ["N", 0.3333, 0.6667, 0.1766], ["N", 0.3333, 0.1667, 0.1766], ["N", 0.5, 0.5, 0.1766], ["N", 0.6667, 0.8333, 0.1766], ["N", 0.5, 0.0, 0.1766], ["N", 0.6667, 0.3333, 0.1766], ["N", 0.8333, 0.6667, 0.1766], ["N", 0.8333, 0.1667, 0.1766], ["Ga", 0.0, 0.5, 0.2176], ["Ga", 0.1667, 0.8333, 0.2176], ["Ga", 0.0, 0.0, 0.2176], ["Ga", 0.1667, 0.3333, 0.2176], ["Ga", 0.3333, 0.6667, 0.2176], ["Ga", 0.3333, 0.1667, 0.2176], ["Ga", 0.5, 0.5, 0.2176], ["Ga", 0.6667, 0.8333, 0.2176], ["Ga", 0.5, 0.0, 0.2176], ["Ga", 0.6667, 0.3333, 0.2176], ["Ga", 0.8333, 0.6667, 0.2176], ["Ga", 0.8333, 0.1667, 0.2176], ["N", 0.1667, 0.6667, 0.231], ["N", 0.3333, 1.0, 0.231], ["N", 0.1667, 0.1667, 0.231], ["N", 0.3333, 0.5, 0.231], ["N", 0.5, 0.8333, 0.231], ["N", 0.5, 0.3333, 0.231], ["N", 0.6667, 0.6667, 0.231], ["N", 0.8333, 1.0, 0.231], ["N", 0.6667, 0.1667, 0.231], ["N", 0.8333, 0.5, 0.231], ["N", 0.0, 0.8333, 0.231], ["N", 1.0, 0.3333, 0.231], ["H", 0.3333, 1.0, 0.2523], ["H", 0.1667, 0.1667, 0.2523], ["H", 0.3333, 0.5, 0.2523], ["H", 0.5, 0.8333, 0.2523], ["H", 0.6667, 0.6667, 0.2523], ["H", 0.6667, 0.1667, 0.2523], ["H", 0.8333, 0.5, 0.2523], ["H", 0.0, 0.8333, 0.2523], ["H", 1.0, 0.3333, 0.2523], ["O", 0.9749, 0.4717, 0.6272], ["O", 0.9395, 0.9463, 0.7533], ["O", 0.4716, 0.4463, 0.7653], ["O", 0.8266, 0.2338, 0.7803], ["O", 0.9195, 0.0825, 0.9153], ["Dy", 0.3467, 0.5135, 0.6527], ["O", 0.2732, 0.4834, 0.7847], ["O", 0.3414, 0.1788, 0.6253], ["O", 0.2001, 0.6249, 0.8651], ["O", 0.3351, 0.0744, 0.8676], ["O", 0.9462, 0.1046, 0.6723], ["Dy", 0.0476, 0.4289, 0.7901], ["N", 0.5301, 0.018, 0.6283], ["O", 0.5148, 0.8879, 0.8024], ["Dy", 0.2634, 0.3273, 0.8137], ["O", 0.6842, 0.7778, 0.8214], ["Si", 0.2142, 0.0802, 0.6468], ["Dy", 0.0759, 0.9934, 0.7909], ["Si", 0.4777, 0.1231, 0.9483], ["O", 0.1605, 0.9834, 0.9156], ["Dy", 0.9749, 0.3043, 0.6531], ["O", 0.3691, 0.6908, 0.6813], ["O", 0.324, 0.2518, 0.9054], ["O", 0.3058, 0.6649, 0.9599], ["N", 0.1329, 0.4511, 0.689], ["O", 0.6418, 0.2737, 0.8948], ["O", 0.7491, 0.2442, 0.6724], ["O", 0.7636, 0.1476, 0.7219], ["Dy", 0.8963, 0.8837, 0.9127], ["Si", 0.9824, 0.859, 0.7314], ["O", 0.627, 0.311, 0.7637], ["O", 0.6797, 0.9815, 0.6713], ["Si", 0.3079, 0.1053, 0.8996], ["Si", 0.3603, 0.6964, 0.8748], ["O", 0.5275, 0.1451, 0.8316], ["O", 0.2072, 0.1837, 0.6711], ["Si", 0.7217, 0.3395, 0.9232], ["O", 0.2771, 0.105, 0.8126], ["O", 0.3451, 0.6676, 0.6255], ["Dy", 0.9171, 0.1321, 0.7536], ["O", 0.8162, 0.1398, 0.6244], ["O", 0.1673, 0.3558, 0.628], ["N", 0.0152, 0.9361, 0.699], ["Si", 0.8156, 0.1219, 0.93], ["Si", 0.9639, 0.4441, 0.9068], ["O", 0.0189, 0.5128, 0.9654], ["O", 0.0956, 0.2085, 0.7178], ["O", 0.0446, 0.0044, 0.9612], ["O", 0.7179, 0.6858, 0.6862], ["Si", 0.4222, 0.8132, 0.7717], ["Si", 0.5238, 0.3555, 0.747], ["Si", 0.6713, 0.0057, 0.6369], ["Dy", 0.3513, 0.4332, 0.9263], ["Dy", 0.5683, 0.0723, 0.8758], ["O", 0.9398, 0.9917, 0.8222], ["Si", 0.1347, 0.7116, 0.7542], ["O", 0.661, 0.0321, 0.9156], ["O", 0.4436, 0.7085, 0.8456], ["O", 0.3039, 0.464, 0.7304], ["Dy", 0.4981, 0.8183, 0.9305], ["O", 0.8109, 0.1184, 0.9632], ["N", 0.1237, 0.8583, 0.7478], ["Dy", 0.8283, 0.3925, 0.7351], ["O", 0.6276, 0.803, 0.9659], ["O", 0.4827, 0.9923, 0.9625], ["Dy", 0.5278, 0.2068, 0.6569], ["N", 0.4787, 0.7131, 0.7589], ["O", 0.8547, 0.2885, 0.9225], ["O", 0.6516, 0.3683, 0.623], ["Dy", 0.3368, 0.0058, 0.7227], ["Si", 0.067, 0.1032, 0.6911], ["Si", 0.3907, 0.5411, 0.7597], ["O", 0.5099, 0.5152, 0.6234], ["O", 0.1205, 0.5201, 0.9185], ["Si", 0.808, 0.9032, 0.8415], ["O", 0.517, 0.0597, 0.6943], ["Si", 0.7572, 0.5957, 0.7065], ["O", 0.1669, 0.8472, 0.9623], ["O", 0.8506, 0.6999, 0.7318], ["O", 0.2146, 0.6803, 0.7279], ["Si", 0.394, 0.1696, 0.8375], ["O", 0.6718, 0.7431, 0.9198], ["N", 0.7969, 0.655, 0.6312], ["O", 0.0929, 0.1943, 0.7836], ["O", 0.153, 0.7138, 0.6794], ["O", 0.8555, 0.5335, 0.6947], ["N", 0.1817, 0.3817, 0.9582], ["Si", 0.6824, 0.1057, 0.6924], ["O", 0.5685, 0.4216, 0.6667], ["Si", 0.6573, 0.6808, 0.9514], ["O", 0.3986, 0.2125, 0.7339], ["Si", 0.1546, 0.5169, 0.9522], ["O", 0.9916, 0.5654, 0.761], ["Dy", 0.972, 0.6291, 0.6523], ["O", 0.4212, 0.8532, 0.8873], ["O", 0.683, 0.8691, 0.6261], ["Si", 0.5698, 0.8255, 0.8274], ["O", 0.1272, 0.3882, 0.835], ["O", 0.3908, 0.6196, 0.9007], ["O", 0.6857, 0.9651, 0.8465], ["O", 0.4582, 0.9665, 0.7572], ["O", 0.8554, 0.4982, 0.9168], ["Dy", 0.3354, 0.8342, 0.6506], ["Si", 0.1701, 0.9832, 0.9506], ["O", 0.9617, 0.4086, 0.8744], ["Si", 0.6402, 0.5012, 0.6377], ["O", 0.0608, 0.996, 0.6304], ["Dy", 0.6056, 0.1353, 0.7889], ["O", 0.2509, 0.7411, 0.7791], ["O", 0.3302, 0.1224, 0.961], ["O", 0.6387, 0.4558, 0.7234], ["O", 0.8475, 0.8618, 0.8703], ["O", 0.0063, 0.528, 0.824], ["O", 0.1499, 0.789, 0.6257], ["O", 0.4214, 0.0734, 0.9164], ["N", 0.626, 0.2814, 0.9535], ["O", 0.8126, 0.7113, 0.9612], ["Dy", 0.8305, 0.8645, 0.6609], ["O", 0.2944, 0.0141, 0.665], ["Si", 0.2166, 0.6298, 0.6959], ["Si", 0.0753, 0.4895, 0.8491], ["Si", 0.1451, 0.3779, 0.7195], ["O", 0.4201, 0.3235, 0.8412], ["O", 0.0267, 0.364, 0.7417], ["N", 0.5215, 0.5214, 0.958]]}, "definitions": "The barrier for holes is the channel's valence edge less the insulator's, and that for electrons is the insulator's conduction edge less the channel's. By our own rule, the glass's valence edge passes over one filled level for every 20 anions, which in oxides usually puts it 0.2 to 0.7 eV under the highest, and with nitrogen can put it further. Its conduction edge passes over up to as many empty levels that are spread over fewer than ten atoms.", "run_times": ["r²SCAN and HSE06 on the channel's crystal in our DFT code (4 atoms): 11 s on 16 vCPUs (Intel Xeon).", "melt, quench and vibrations of the glass with PET-MAD, 6 runs (109 atoms): 2,090 to 2,168 s each on 4 vCPUs (AMD EPYC).", "r²SCAN relaxation of the glass in our DFT code, 6 runs (109 atoms): 207 to 809 s each on 16 vCPUs (AMD EPYC, Intel Xeon).", "levels of the glass in our DFT code, once with HSE06 and twice with dielectric-dependent PBE0, 6 runs (109 atoms): 209 to 1,021 s each on 16 vCPUs (AMD EPYC, Intel Xeon).", "melt and quench of the insulator on the channel with PET-MAD, 10 runs (293 atoms): 909 to 2,349 s each on 16 vCPUs (AMD EPYC, Intel Xeon).", "r²SCAN relaxation of the stack in our DFT code, 10 runs (383 atoms): 430 to 835 s each on 16 vCPUs (AMD EPYC, Intel Xeon)."]}